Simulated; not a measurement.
{"formula": "C14H26Cu2N4O10", "space_group": "P-1", "property": "orbital make-up of the electronic states", "method": {"name": "r²SCAN+rVV10, with Löwdin's projections of the states", "program": "our DFT code", "known_error": "In our tests on 61 crystals, our DFT code and VASP agreed within 0.05 eV on a centre and 1 point on a share nine times in ten, but another choice of orbitals often changes a share by 10 to 60% of itself, and typically moves a centre by 0.1 eV, or by 0.3 for an early metal's d and 0.7 for a metal's p."}, "notes": ["Our DFT code projects the states on free atoms' orbitals, made orthogonal by Löwdin's method, and our own script averages over energy, so counts and shares are approximate.", "A shell's centre is the mean energy of the middle 80% of its filled states, over all its element's atoms, and its marks are the means around their 10% and 90% points. Its count includes its share of the bonds, so a formally empty shell has one too.", "What a shell has below the lowest energy that is counted, as in the 2s bands of N, O and F, is left out, so its count can be short.", "Energies are from the valence-band top, and states are counted down to −12 eV. A shell may have gaps between its marks, so its centre is a mean and needn't be a level. Weight in a distant band can pull a mark far out, and the centre too.", "The shares of the highest filled and the lowest empty state are means over any states that are degenerate with them. Those within 0.3 eV can differ, since a flatter band nearby can outweigh that state.", "The rest of the states lies in shells that aren't named, such as most elements' outer s, or in no orbital, as between the atoms. Most metals' empty p shells aren't projected on, so their neighbours' counts and shares take in part of that weight.", "The remaining notes are on the crystal's structure and ground state.", "r²SCAN binds monovalent Cu in oxides too weakly against divalent Cu and the metal, by about 0.1 eV for each Cu atom in our test against measurement. So it makes Cu₂O unstable against CuO and Cu, though the real one is stable.", "Without a U, the gap in r²SCAN+rVV10 of a compound with moments on an open d shell can be several times too narrow.", "r²SCAN+rVV10 can choose the wrong magnetic order, or give one to a crystal that really has none."], "caution": "The crystal's structure or ground state is in some doubt; see the notes after the results.", "values": {"filled_shells": {"N 2p": {"electrons_per_atom": 3.9, "centre_eV": -6.06, "lower_mark_eV": -8.7, "upper_mark_eV": -2.3}, "H 1s": {"electrons_per_atom": 0.5, "centre_eV": -6.22, "lower_mark_eV": -8.9, "upper_mark_eV": -3.7}, "Cu 3d": {"electrons_per_atom": 9.3, "centre_eV": -2.17, "lower_mark_eV": -4.5, "upper_mark_eV": -0.7}, "C 2p": {"electrons_per_atom": 2.5, "centre_eV": -5.87, "lower_mark_eV": -8.9, "upper_mark_eV": -2.6}, "O 2p": {"electrons_per_atom": 4.8, "centre_eV": -4.44, "lower_mark_eV": -8.4, "upper_mark_eV": -1.7}}, "shares_within_0.3_eV_of_the_valence_band_top_percent": {"Cu 3d": 53, "O 2p": 26, "N 2p": 12, "C 2p": 3, "H 1s": 2, "the rest": 5}, "shares_within_0.3_eV_of_the_conduction_band_bottom_percent": {"Cu 3d": 57, "N 2p": 14, "O 2p": 12, "C 2p": 7, "H 1s": 2, "the rest": 7}, "shares_of_the_highest_filled_state_percent": {"Cu 3d": 64, "O 2p": 29, "N 2p": 2, "C 2p": 1, "the rest": 3}, "shares_of_the_lowest_empty_state_percent": {"Cu 3d": 54, "O 2p": 14, "N 2p": 12, "C 2p": 11, "H 1s": 2, "the rest": 7}, "other_spins_edge_below_the_valence_band_top_eV": 0.19, "other_spins_edge_above_the_conduction_band_bottom_eV": 0.63, "top_and_bottom_have_opposite_spins": false}, "structure": {"cell": {"a": 7.357, "b": 8.605, "c": 8.788, "alpha": 100.45, "beta": 93.25, "gamma": 114.87}, "sites": [["N", "2i", 0.1063, 0.8751, 0.1259], ["N", "2i", 0.3428, 0.5329, 0.1707], ["H", "2i", 0.0169, 0.2286, 0.8539], ["H", "2i", 0.104, 0.2881, 0.5859], ["H", "2i", 0.1744, 0.8242, 0.0464], ["H", "2i", 0.1706, 0.0173, 0.3598], ["H", "2i", 0.2249, 0.4121, 0.166], ["H", "2i", 0.282, 0.6093, 0.1353], ["H", "2i", 0.3099, 0.8941, 0.32], ["H", "2i", 0.3004, 0.1202, 0.853], ["H", "2i", 0.3452, 0.6354, 0.4108], ["H", "2i", 0.3743, 0.0883, 0.25], ["H", "2i", 0.4581, 0.1877, 0.0091], ["H", "2i", 0.4216, 0.2652, 0.661], ["H", "2i", 0.4956, 0.5206, 0.373], ["Cu", "1a", 0, 0, 0], ["Cu", "1e", 0.5, 0.5, 0], ["C", "2i", 0.0464, 0.6614, 0.6021], ["C", "2i", 0.056, 0.3799, 0.5482], ["C", "2i", 0.0787, 0.8311, 0.7091], ["C", "2i", 0.1043, 0.5403, 0.6509], ["C", "2i", 0.2321, 0.586, 0.8064], ["C", "2i", 0.2484, 0.974, 0.2723], ["C", "2i", 0.4461, 0.6112, 0.3333], ["O", "2i", 0.0346, 0.1885, 0.1842], ["O", "2i", 0.1981, 0.9727, 0.6819], ["O", "2i", 0.26, 0.4617, 0.8461], ["O", "2i", 0.3072, 0.7419, 0.884], ["O", "2i", 0.3351, 0.1897, 0.9622]], "relaxed_in": "r²SCAN+rVV10", "starting_structure": "a measured one from the Crystallography Open Database"}, "ground_state": {"method": "r²SCAN+rVV10", "program": "our DFT code", "energy_above_hull_meV_per_atom": 142, "magnetic_order": "ferromagnetic", "kind_of_order_is_decided_in_this_method": false}, "notes_on_the_results": {"notes": ["The remaining notes are on the crystal's structure and ground state.", "The magnetic order is undecided, since the lowest states are too close to rank with confidence."]}, "run_times": {"this_property": ["Our DFT code, r²SCAN+rVV10 single point with density of states (56 atoms, 48 k-points, 504-point k-mesh for the density of states, spin-polarised): 4.5 min on 16 vCPUs (AMD EPYC)."]}}